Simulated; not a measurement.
{"series": "Pb on Ge in Si₃Ge", "what_changes": "the dopant's concentration, and with it the shape of its ordered array", "about": "These values are gathered from the members' own records, and the series may have further members that aren't given here. A pair of members is compared in the methods that have both. The methods disagree on it if two put it in opposite orders, each by more than any stated margin, and it's otherwise too close to tell if one is within that margin. Signs are counted likewise. A percentage is null where the mean size is within the margin. Agreement between methods doesn't show that they're right.", "quantities": [{"quantity": "free electrons for each dopant, with holes negative", "methods_and_checks": ["Plane-wave PAW calculations in VASP 6.6.1 (our patched build) of ordered supercells with the undoped lattice, on r²SCAN's structures (with rVV10 in a layered host), with no spin–orbit coupling. Our own script unfolds their bands onto the host's."], "members": [{"member": "3.12% of the Ge sites (3.8×10²⁰ cm⁻³)", "HSE06": 0.0, "r²SCAN": 0.0, "TASK": 0.0, "LAK": 0.0}, {"member": "6.25% of the Ge sites (7.5×10²⁰ cm⁻³)", "HSE06": 0.0, "r²SCAN": 0.0, "TASK": 0.0, "LAK": 0.0}, {"member": "12.5% of the Ge sites (1.5×10²¹ cm⁻³)", "HSE06": 0.0, "r²SCAN": 0.0, "TASK": 0.0, "LAK": 0.0}], "agreement": {"margin": 0.15, "all methods": {"on_each_member's_sign": {"agree": 0, "disagree": 0, "too_close_to_tell": 3}, "on_each_pair's_order": {"agree": 0, "disagree": 0, "too_close_to_tell": 3}}, "r²SCAN against HSE06": {"on_each_member's_sign": {"agree": 0, "disagree": 0, "too_close_to_tell": 3}, "on_each_pair's_order": {"agree": 0, "disagree": 0, "too_close_to_tell": 3}, "mean_difference": 0.0, "mean_absolute_difference_as_percent_of_the_mean_size": null, "mean_absolute_difference_in_changes_between_members_as_percent_of_their_mean_size": null}, "TASK against HSE06": {"on_each_member's_sign": {"agree": 0, "disagree": 0, "too_close_to_tell": 3}, "on_each_pair's_order": {"agree": 0, "disagree": 0, "too_close_to_tell": 3}, "mean_difference": 0.0, "mean_absolute_difference_as_percent_of_the_mean_size": null, "mean_absolute_difference_in_changes_between_members_as_percent_of_their_mean_size": null}, "LAK against HSE06": {"on_each_member's_sign": {"agree": 0, "disagree": 0, "too_close_to_tell": 3}, "on_each_pair's_order": {"agree": 0, "disagree": 0, "too_close_to_tell": 3}, "mean_difference": 0.0, "mean_absolute_difference_as_percent_of_the_mean_size": null, "mean_absolute_difference_in_changes_between_members_as_percent_of_their_mean_size": null}}}, {"quantity": "the gap between the cell's own filled and empty bands, at the undoped lattice, in eV", "methods_and_checks": ["Plane-wave PAW calculations in VASP 6.6.1 (our patched build) of ordered supercells with the undoped lattice, on r²SCAN's structures (with rVV10 in a layered host), with no spin–orbit coupling. Our own script unfolds their bands onto the host's. It's over the k-points that were run, and counts the dopant's own bands. It's negative where they overlap, and isn't given where the carriers are clearly free or a band is partly filled."], "members": [{"member": "3.12% of the Ge sites (3.8×10²⁰ cm⁻³)", "HSE06": 0.847, "r²SCAN": 0.498, "TASK": 0.691, "LAK": 0.863}, {"member": "6.25% of the Ge sites (7.5×10²⁰ cm⁻³)", "HSE06": 0.806, "r²SCAN": 0.458, "TASK": 0.643, "LAK": 0.819}, {"member": "12.5% of the Ge sites (1.5×10²¹ cm⁻³)", "HSE06": 0.688, "r²SCAN": 0.347, "TASK": 0.515, "LAK": 0.694}], "agreement": {"margin": 0.01, "all methods": {"on_each_member's_sign": {"agree": 3, "disagree": 0}, "on_each_pair's_order": {"agree": 3, "disagree": 0}}, "r²SCAN against HSE06": {"on_each_member's_sign": {"agree": 3, "disagree": 0}, "on_each_pair's_order": {"agree": 3, "disagree": 0}, "mean_difference": -0.346, "mean_absolute_difference_as_percent_of_the_mean_size": 44.3, "mean_absolute_difference_in_changes_between_members_as_percent_of_their_mean_size": 5.0}, "TASK against HSE06": {"on_each_member's_sign": {"agree": 3, "disagree": 0}, "on_each_pair's_order": {"agree": 3, "disagree": 0}, "mean_difference": -0.164, "mean_absolute_difference_as_percent_of_the_mean_size": 21.0, "mean_absolute_difference_in_changes_between_members_as_percent_of_their_mean_size": 10.7}, "LAK against HSE06": {"on_each_member's_sign": {"agree": 3, "disagree": 0}, "on_each_pair's_order": {"agree": 3, "disagree": 0}, "mean_difference": 0.0117, "mean_absolute_difference_as_percent_of_the_mean_size": 1.5, "mean_absolute_difference_in_changes_between_members_as_percent_of_their_mean_size": 6.3}}}, {"quantity": "the change in the gap between the host's band edges, at the undoped lattice, in eV", "methods_and_checks": ["Plane-wave PAW calculations in VASP 6.6.1 (our patched build) of ordered supercells with the undoped lattice, on r²SCAN's structures (with rVV10 in a layered host), with no spin–orbit coupling. Our own script unfolds their bands onto the host's. None of these functionals has the carriers' dynamical screening, which narrows a real doped crystal's gap, and only the hybrid has part of their exchange. The gap's narrowing by carriers missed our check: for Si in β-Ga₂O₃ and Zn in GaAs, HSE06 gave only about 12% of that inferred from measurements, and the meta-GGAs about 5%. For 11 isovalent dopants in tetrahedral hosts and In₂O₃, HSE06's change of gap, with the lattice free, always had the measured sign, and a median error of 0.02 eV, or 18% (15 to 34% in the meta-GGAs). It missed our check on the differences between one host's dopants. The array's shape matters. For 147 dopants in two shapes of cell, scaled to one concentration, r²SCAN's change of gap differed by a median of 0.012 eV (28% of it), and for one in ten by over 0.04 eV, or more than its own size. The edges are the host's own, at Γ and at M, and each is the mean of any states that the dopant splits, at one k-point of the cell. Its own states, a split-off one or another valley may lie further into the gap."], "members": [{"member": "3.12% of the Ge sites (3.8×10²⁰ cm⁻³)", "HSE06": -0.059, "r²SCAN": -0.056, "TASK": -0.065, "LAK": -0.065}, {"member": "6.25% of the Ge sites (7.5×10²⁰ cm⁻³)", "HSE06": -0.101, "r²SCAN": -0.095, "TASK": -0.114, "LAK": -0.11}, {"member": "12.5% of the Ge sites (1.5×10²¹ cm⁻³)", "HSE06": -0.217, "r²SCAN": -0.205, "TASK": -0.241, "LAK": -0.235}], "agreement": {"margin": 0.01, "all methods": {"on_each_member's_sign": {"agree": 3, "disagree": 0}, "on_each_pair's_order": {"agree": 3, "disagree": 0}}, "r²SCAN against HSE06": {"on_each_member's_sign": {"agree": 3, "disagree": 0}, "on_each_pair's_order": {"agree": 3, "disagree": 0}, "mean_difference": 0.007, "mean_absolute_difference_as_percent_of_the_mean_size": 5.6, "mean_absolute_difference_in_changes_between_members_as_percent_of_their_mean_size": 5.7}, "TASK against HSE06": {"on_each_member's_sign": {"agree": 3, "disagree": 0}, "on_each_pair's_order": {"agree": 3, "disagree": 0}, "mean_difference": -0.0143, "mean_absolute_difference_as_percent_of_the_mean_size": 11.4, "mean_absolute_difference_in_changes_between_members_as_percent_of_their_mean_size": 11.4}, "LAK against HSE06": {"on_each_member's_sign": {"agree": 3, "disagree": 0}, "on_each_pair's_order": {"agree": 3, "disagree": 0}, "mean_difference": -0.011, "mean_absolute_difference_as_percent_of_the_mean_size": 8.8, "mean_absolute_difference_in_changes_between_members_as_percent_of_their_mean_size": 7.6}}}, {"quantity": "the change in the gap once the lattice is free, in eV", "methods_and_checks": ["Plane-wave PAW calculations in VASP 6.6.1 (our patched build) of ordered supercells with the undoped lattice, on r²SCAN's structures (with rVV10 in a layered host), with no spin–orbit coupling. Our own script unfolds their bands onto the host's. None of these functionals has the carriers' dynamical screening, which narrows a real doped crystal's gap, and only the hybrid has part of their exchange. The gap's narrowing by carriers missed our check: for Si in β-Ga₂O₃ and Zn in GaAs, HSE06 gave only about 12% of that inferred from measurements, and the meta-GGAs about 5%. For 11 isovalent dopants in tetrahedral hosts and In₂O₃, HSE06's change of gap, with the lattice free, always had the measured sign, and a median error of 0.02 eV, or 18% (15 to 34% in the meta-GGAs). It missed our check on the differences between one host's dopants. The array's shape matters. For 147 dopants in two shapes of cell, scaled to one concentration, r²SCAN's change of gap differed by a median of 0.012 eV (28% of it), and for one in ten by over 0.04 eV, or more than its own size. The edges are the host's own, at Γ and at M, and each is the mean of any states that the dopant splits, at one k-point of the cell. Its own states, a split-off one or another valley may lie further into the gap. To that is added the undoped host's change of gap, in r²SCAN, under the strain that would free the doped cell."], "members": [{"member": "3.12% of the Ge sites (3.8×10²⁰ cm⁻³)", "HSE06": -0.049, "r²SCAN": -0.046, "TASK": -0.055, "LAK": -0.055}, {"member": "6.25% of the Ge sites (7.5×10²⁰ cm⁻³)", "HSE06": -0.082, "r²SCAN": -0.076, "TASK": -0.095, "LAK": -0.092}, {"member": "12.5% of the Ge sites (1.5×10²¹ cm⁻³)", "HSE06": -0.18, "r²SCAN": -0.168, "TASK": -0.203, "LAK": -0.198}], "agreement": {"margin": 0.01, "all methods": {"on_each_member's_sign": {"agree": 3, "disagree": 0}, "on_each_pair's_order": {"agree": 3, "disagree": 0}}, "r²SCAN against HSE06": {"on_each_member's_sign": {"agree": 3, "disagree": 0}, "on_each_pair's_order": {"agree": 3, "disagree": 0}, "mean_difference": 0.007, "mean_absolute_difference_as_percent_of_the_mean_size": 6.8, "mean_absolute_difference_in_changes_between_members_as_percent_of_their_mean_size": 6.9}, "TASK against HSE06": {"on_each_member's_sign": {"agree": 3, "disagree": 0}, "on_each_pair's_order": {"agree": 3, "disagree": 0}, "mean_difference": -0.014, "mean_absolute_difference_as_percent_of_the_mean_size": 13.5, "mean_absolute_difference_in_changes_between_members_as_percent_of_their_mean_size": 13.0}, "LAK against HSE06": {"on_each_member's_sign": {"agree": 3, "disagree": 0}, "on_each_pair's_order": {"agree": 3, "disagree": 0}, "mean_difference": -0.0113, "mean_absolute_difference_as_percent_of_the_mean_size": 10.9, "mean_absolute_difference_in_changes_between_members_as_percent_of_their_mean_size": 9.2}}}, {"quantity": "the lattice's mean linear strain over the dopants' density, in Å³", "methods_and_checks": ["r²SCAN in VASP 6.6.1 (our patched build): the stress of an ordered supercell, relaxed at the undoped lattice, over the host's stiffness. Against measured lattices, for 17 dopants in Si, Ge, diamond, GaAs, GaSb and two oxides, the median error in the strain over the dopants' density was 0.25 Å³, or 9%, with every sign right, which passed our check. In those oxides, Nb's in SrTiO₃ was 1% too large, and Sn's in In₂O₃ 37% too small. It has no layered host."], "members": [{"member": "3.12% of the Ge sites (3.8×10²⁰ cm⁻³)", "r²SCAN": 4.33}, {"member": "6.25% of the Ge sites (7.5×10²⁰ cm⁻³)", "r²SCAN": 4.28}, {"member": "12.5% of the Ge sites (1.5×10²¹ cm⁻³)", "r²SCAN": 4.33}]}]}